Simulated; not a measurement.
{"formula": "Ca3SnO", "space_group": "Pm-3m", "property": "Mössbauer parameters", "of": {"nucleus": "119Sn"}, "method": {"name": "r²SCAN", "program": "dft", "known_error": "In our tests its isomer shifts missed 27 measured ones by 0.12 mm/s on average, and its splittings were typically a quarter off, and too large for tin(II)."}, "notes": ["The parameters are for atoms at rest.", "The isomer shift is against CaSnO₃ or SnO₂, from the density at the nucleus by a straight line that is fitted to measured shifts. How well it ranks similar crystals hasn't been tested.", "The values leave out spin–orbit coupling.", "The remaining notes are on the crystal's structure and ground state.", "With spin–orbit coupling a gap in r²SCAN is usually too narrow, so it needn't be nearer the real one than the gap without."], "caution": "The crystal's structure or ground state is in some doubt; see the notes after the results.", "structure": {"cell": {"a": 4.817}, "sites": [["Ca", "3c", 0, 0.5, 0.5], ["Sn", "1a", 0, 0, 0], ["O", "1b", 0.5, 0.5, 0.5]], "relaxed_in": "r²SCAN", "starting_structure": "a measured one from the Crystallography Open Database"}, "values": {"sites": {"Sn": {"isomer_shift_mm_per_s": 1.65, "quadrupole_splitting_mm_per_s": 0}}}, "ground_state": {"method": "r²SCAN", "program": "dft", "energy_above_hull_meV_per_atom": 0, "magnetic_order": "none"}, "notes_on_the_results": {"notes": ["By Löwdin's projections, Sn's valence shell holds 1.39 s and 3.66 p electrons. These counts move charge from anions to cations, so they compare only between sites with like neighbours, and to about 0.03 electron. In a few test crystals an s electron was worth about +3.6 mm/s of shift, and a p electron −0.4.", "The remaining notes are on the crystal's structure and ground state.", "In r²SCAN, a gap as narrow as this crystal's is often half the real one, or less."]}, "run_times": {"this_property": ["r²SCAN single point with electric field gradients (5 atoms, 500 k-points): 3 s on 4 vCPUs (AMD EPYC).", "r²SCAN single point (5 atoms, 500 k-points): 5 s on 4 vCPUs (AMD EPYC).", "Together these used 32 vCPU-seconds."]}}